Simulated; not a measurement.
{"formula": "TiVRhIn", "space_group": "F-43m", "property": "magnetic ordering temperature, exchange couplings and magnons", "method": {"name": "r²SCAN linear response, with a classical Monte Carlo", "program": "The DFT code and UppASD 6.0.2"}, "notes": ["The spins are turned slightly, with all the electrons free to relax, and the energy is mapped on E = −Σ J e·e over pairs of unit vectors, so a positive J favours parallel spins.", "The magnons are from linear spin-wave theory without anisotropy.", "The Curie–Weiss temperature is much rougher than an ordering temperature, and can have the wrong sign where couplings compete.", "A coupling's neighbours are the number of such pairs that an atom of its first site has, on average.", "With the same couplings, quantum spins S would have mean-field and Curie–Weiss temperatures (S + 1)/S times as large as these classical ones.", "The remaining notes are on the crystal's structure and ground state.", "r²SCAN can choose the wrong magnetic order, or give one to a crystal that really has none."], "caution": "The crystal's structure or ground state is in some doubt; see the notes after the results.", "structure": {"cell": {"a": 6.352}, "sites": [["Ti", "4a", 0, 0, 0], ["V", "4c", 0.25, 0.25, 0.25], ["Rh", "4d", 0.75, 0.75, 0.75], ["In", "4b", 0.5, 0.5, 0.5]], "relaxed_in": "r²SCAN", "starting_structure": "a calculated one from the Alexandria database"}, "values": {"curie_temperature_K": 530, "mean_field_temperature_K": 710, "curie_weiss_temperature_K": 710, "model_keeps_the_order": true, "magnon_bandwidth_meV": 213, "spin_wave_stiffness_meV_Å2": 351, "exchange_stiffness_pJ_per_m": 6.6, "mean_spins_with_what_they_induce_μB": {"V": 3.0}, "chief_couplings": [{"pair": "V–V", "distance_Å": 4.49, "neighbours": 12, "J_meV": 18.8}, {"pair": "V–V", "distance_Å": 6.35, "neighbours": 6, "J_meV": -9.2}, {"pair": "V–V", "distance_Å": 7.78, "neighbours": 24, "J_meV": 0.5}]}, "ground_state": {"method": "r²SCAN", "program": "dft", "energy_above_hull_meV_per_atom": 0, "magnetic_order": "ferromagnetic"}, "notes_on_the_results": {"notes": ["In this calculation it is an insulator, with a gap of 0.10 eV. That is judged on a k-mesh, between whose points so narrow a gap may close. The moments on Ti (0.38 μB) and In (0.10 μB) count as induced, and not as spins. Induced moments are by Hirshfeld's partitioning.", "All of one atom's couplings add up to: V +184 meV. The model fades them out between 7 and 14 Å, and each sum is of the faded ones, though the chief couplings are given whole.", "In the model this order is stable against every small turn, so no spiral, canting or other order lies lower.", "The response is on a k-mesh of 1,331 points, with a smearing of 0.1 eV. The DFT code warned that this smearing is too wide for a gap on that mesh, so the couplings may be far from those at 0 K.", "The remaining notes are on the crystal's structure and ground state.", "Calculated moments can open a gap as narrow as this crystal's in one that is really a metal, as r²SCAN's do in TaSe₂, though a real gap may also be wider."]}, "run_times": {"this_property": ["r²SCAN single point (4 atoms, 6×6×6 k-mesh, spin-polarised, light settings): 12 s on 4 vCPUs (Intel Xeon).", "r²SCAN single point with exchange couplings (4 atoms, 11×11×11 k-mesh, spin-polarised): 5.4 min on 4 vCPUs (Intel Xeon).", "UppASD, classical Heisenberg Monte Carlo temperature scan with the model's ground state and spin waves (1 spin and 88 couplings per cell, supercells of some thousands of spins): 2.0 min on 2 vCPUs (Intel Xeon).", "Together these used 26 vCPU-minutes."]}}